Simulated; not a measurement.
{"property": "capture of carriers at a defect's level", "host": "crystalline InGaZnO₄, with Ga and Zn ordered in rows", "formula": "InGaZnO4", "space_group": "P2/m", "defect": "Zn on a site of Ga next to a vacancy of Ga", "symbol": "Zn_Ga–v_Ga", "level": "(-1/-2)", "series": ["Capture at the levels of Zn_Ga–v_Ga in crystalline InGaZnO₄, with Ga and Zn ordered in rows", "Capture at the (-1/-2) level of Zn_Ga in crystalline InGaZnO₄, with Ga and Zn ordered in rows, alone and with a neighbouring defect", "Capture at the (-1/-2) level of v_Ga in crystalline InGaZnO₄, with Ga and Zn ordered in rows, alone and with a neighbouring defect"], "method": "Every value is calculated by DFT, and not measured, in our plane-wave PAW DFT code. Each is under its method's name: the screened hybrid HSE06; DD-r²SCAN, which is r²SCAN with a share of 1/ε∞ = 0.247 of unscreened exact exchange; the middle-range hybrid HISS; or plain r²SCAN, whose gap is too narrow. The cell has 168 sites, on r²SCAN's lattice, with one mean-value k-point and smooth cutoffs centred on 510 eV (HSE06 and HISS) and 540 eV (DD-r²SCAN and r²SCAN). Each charge's start came from a search of many sites, shapes and spins in r²SCAN and HSE06, on an earlier build. HSE06 relaxed those starts. To find two states that a downhill path joins, one charge's structure is then given the other charge and relaxed. Each method relaxed both states at those spins, and followed each along the line through the minima, with closed shells kept unpolarised. Lower electronic states were searched for at both minima's structures, and not at the other points. The points take a looser SCF tolerance than the default, which moved a test's energy by under 0.2 meV. Where the carrier leaves its orbital on the defect, the difference of the two curves is extended as a straight line. Levels have Kumagai and Oba's correction (Phys. Rev. B 89, 195205), and count from that method's own band edges. The ions beyond the cell are added, as a second vibration that a point charge displaces, to the relaxation energies, Huang–Rhys factors, light, barriers and cross-sections. Cross-sections follow Alkauskas, Yan and Van de Walle (Phys. Rev. B 90, 075202), on each method's anharmonic curves. All take HSE06's electron–phonon coupling with the bands within 26 meV of the edge, uncorrected for the cell's charge, and a point charge's Sommerfeld factor at HSE06's harmonic mean mass. That analysis is by our own code. There is no spin–orbit coupling, dispersion term, vibrational entropy or narrowing of the gap by vibrations.", "lab_check": {"result": "This kind missed most of the marks that were set before it was compared with measurements. Only its levels passed. The figures are HSE06's, mostly for Si, Ge and GaN, and no gate oxide or silicon nitride was checked.", "levels": "Passed in HSE06 and DD-r²SCAN, and missed in the other two. 55 of 57 were found, and missed by 0.13 eV on average (10% of the gap), and by up to 0.67. DD-r²SCAN's missed by 0.13, HISS's by 0.18 and r²SCAN's by 0.28. Differences within a host missed by 0.14 eV, which is 90% of their mean size, though those over 0.2 eV had the right sign in 93% of pairs. The only three in oxides (Ga₂O₃ and ZnO) were all about 0.4 eV too shallow (34 to 71% of their depth). HSE06's gaps of GaN and AlN are 8% too narrow, and the other hybrids' 5 to 16% too wide. Oxides' gaps may be further off.", "relaxation_energies": "Missed. 20 were too large by 0.17 eV on average (53% of the measured mean), as an offset and not a factor, and the other hybrids' were larger still. In GaN about 0.07 eV of that comes from how the measured ones are defined. Changes within a host were good to 28%, and those over 0.1 eV had the right sign in 96% of pairs. Ten phonon energies were 37% too low, largely as they leave out the ions beyond the cell.", "light": "Missed. All 16 energies were too low, by 0.45 eV on average (17%; DD-r²SCAN's missed by 12% and HISS's by 11%) and by up to 1.3 in ZnO, though changes over 0.2 eV within a host all had the right sign. Ten widths in GaN were within 11% on average, but their order was unreliable.", "cross_sections": "Missed badly. 30 of 44 got a value. The 16 that release under three times their relaxation energy were off by a median factor of 10, and by up to 10⁵. The other 14 were off by a median factor of about 6,000, and by up to 10¹⁰ or more, nearly all too low, as were all 7 at attractive centres.", "barriers": "Missed. The cross-sections' own had a value for only 11, which missed by 0.02 eV on average, or as much as their size. Of the 16 classical barriers on the curves, 8 were under 0.1 eV, and the rest were 0.12 to 2.3 eV. So a high barrier or a small cross-section here doesn't show that the real capture is slow."}, "known_error": "A random sample, of 69 levels of 25 defects, was repeated in HSE06 in a cell about twice as large, at one k-point. In gaps over 2 eV the levels moved by 0.3% of the gap on average, the relaxation energies by 1.5% of their mean and the barriers by 5% of theirs. In narrower gaps those were 1.3%, 7% and 27%, the last mostly in a few cases. Cross-sections typically moved under twofold, but at worst by over 10⁵ (in Ge). By the later, fuller set of those repeats, about one in nine distances between the minima, and one in seven Huang–Rhys factors, moved by 10% or more. Searching 26 crossings in all coordinates changed their barriers by about 20% of their mean, and lowered 5 by over 0.1 eV. In a small cell, VASP's HSE06 repeated 172 sums of the two relaxation energies to 0.3% of their mean in the wider gaps, and to 0.5% in the narrower. In one more it ended in another electronic state, and was 55% higher. A barrier that rests on an extended curve is rough. Searching 61 defects again, with three times the random moves, found a lower state at 7 of their 183 stable charges (4%).", "definitions": "Q is the mass-weighted distance along the straight line from the higher charge's minimum (x = 0) to the lower's (x = 1). A charge's relaxation energy is its energy at the other's structure above its own minimum. Its phonon energy is from the cell's curvature along Q about that minimum, and its Huang–Rhys factor counts the phonons in its relaxation. A barrier on the curves is the least classical energy at which the two states meet, with the carrier at its band's edge. Tunnelling or a crossing off the line can make a real activation energy far lower, and a repulsive centre's field adds to it. Marcus's is (released − λ)²/4λ, for the mean relaxation energy λ, where the two are within twofold. A capture is inverted if it releases more than the final charge's relaxation energy. Light's energies are vertical ones, between the level and that band's edge. They're given where they lie in the gap and both charges keep the carrier on the defect, and don't show that it glows. A width is at half height, for a Gaussian. It takes one vibration along the line for all those in the cell, and so is narrower than they would give wherever soft and stiff ones both take part. A cross-section is for direct capture by many phonons alone, into one final structure, and is the coefficient over √(3kT/m), with the density-of-states mass. It leaves out capture through excited or hydrogen-like states, other vibrations, Auger capture and light, so a real one can be far larger. The carrier is taken to be in its band, though many oxides trap holes by themselves. A host's atom between the sites, with an empty site beside it, has sometimes just swung aside by about 1 Å, with its bonds whole. A small v is a vacancy.", "notes_with_values_in_HSE06_unless_they_name_another_method": ["Some of these results are doubtful; see the notes after them."], "band_gap_eV": {"HSE06": 3.02, "DD-r²SCAN": 4.08, "HISS": 4.04, "r²SCAN": 1.79}, "level_above_valence_band_eV": {"HSE06": 2.26, "DD-r²SCAN": 2.89, "HISS": 2.9, "r²SCAN": 1.25}, "distance_between_the_minima_u½Å": {"HSE06": 6.31, "DD-r²SCAN": 6.4, "HISS": 5.66, "r²SCAN": 6.24}, "longest_move_of_an_atom_Å": {"HSE06": 0.61, "DD-r²SCAN": 0.64, "HISS": 0.53, "r²SCAN": 0.61}, "part_of_each_relaxation_energy_from_ions_beyond_the_cell_eV": 0.26, "states": [{"charge": -1, "net_spin_μB": 1, "structure_in_HSE06": "One O lies between the sites, with 1 O at 1.31 Å and 1 Zn at 2.05 Å. One Zn lies 0.46 Å from a 5-fold site of Ga, with 4 O at 1.87 to 2.05 Å. A 5-fold site of Ga is empty, 1.48 Å from the O and 3.52 Å from the Zn. A 4-fold site of O is empty, 1.31 Å from the O and 2.30 Å from the Zn. The two empty sites are 2.15 Å apart. Those two atoms are 2.05 Å apart. Of the host's other atoms, these have drawn together: Zn–O from 2.34 to 1.95 Å and Zn–O from 2.34 to 1.95 Å.", "relaxation_is_a_rough_one_from_an_extended_curve_in": "r²SCAN", "relaxation_energy_eV": {"HSE06": 1.52, "DD-r²SCAN": 1.69, "HISS": 1.75, "r²SCAN": 0.96}, "phonon_energy_meV": {"HSE06": 18, "DD-r²SCAN": 19, "HISS": 21, "r²SCAN": 17}, "Huang_Rhys_factor": {"HSE06": 72.0, "DD-r²SCAN": 78.0, "HISS": 74.0, "r²SCAN": 46.0}}, {"charge": -2, "net_spin_μB": 0, "structure_in_HSE06": "One Zn lies 0.41 Å from a 5-fold site of Ga, with 5 O at 1.90 to 2.43 Å. A 5-fold site of Ga is empty, 3.49 Å from the Zn. Of the host's other atoms, these have drawn together: Zn–O from 2.34 to 1.95 Å, O–O from 2.61 to 1.49 Å and Zn–O from 2.34 to 1.96 Å.", "relaxation_energy_eV": {"HSE06": 1.61, "DD-r²SCAN": 1.64, "HISS": 1.65, "r²SCAN": 1.42}, "phonon_energy_meV": {"HSE06": 19, "DD-r²SCAN": 18, "HISS": 19, "r²SCAN": 19}, "Huang_Rhys_factor": {"HSE06": 75.0, "DD-r²SCAN": 80.0, "HISS": 76.0, "r²SCAN": 66.0}}], "electron_capture": {"reaction": "Zn_Ga–v_Ga(-1) + e⁻ → Zn_Ga–v_Ga(-2)", "centre": "repulsive", "energy_released_eV": {"HSE06": 0.76, "DD-r²SCAN": 1.19, "HISS": 1.15, "r²SCAN": 0.54}, "barrier_on_the_curves_eV": {"DD-r²SCAN": 0.04, "HISS": 0.04}, "Marcus's_barrier_eV": {"HSE06": 0.1, "DD-r²SCAN": 0.03, "HISS": 0.04, "r²SCAN": 0.09}, "absorbed_light_that_frees_the_carrier_eV": {"HSE06": 2.28, "DD-r²SCAN": 2.88, "HISS": 2.9}, "direct_multiphonon_cross_section_at_300_K_cm²": {"HSE06": 2.7e-19, "DD-r²SCAN": 1e-17, "HISS": 5.7e-18, "r²SCAN": 1.4e-19}, "its_range_among_the_hybrids_in_decades": 1.6, "in_HSE06": {"coupling_eV_per_u½Å": 0.0048, "coupling_taken_at": "Zn_Ga–v_Ga(-2)", "Sommerfeld_factor_at_300_K": 0.041, "coefficient_at_300_K_cm³_per_s": 6.3e-12, "cross_section_cm²": {"150 K": 5.5e-21, "450 K": 1.3e-18}, "its_activation_energy_near_300_K_eV": 0.12}}, "hole_capture": {"reaction": "Zn_Ga–v_Ga(-2) + h⁺ → Zn_Ga–v_Ga(-1)", "centre": "attractive", "energy_released_eV": {"HSE06": 2.26, "DD-r²SCAN": 2.89, "HISS": 2.9, "r²SCAN": 1.25}, "barrier_rests_on_an_extended_curve_in": "HSE06, DD-r²SCAN, HISS and r²SCAN", "barrier_on_the_curves_eV": {"r²SCAN": 0.04}, "Marcus's_barrier_eV": {"HSE06": 0.08, "DD-r²SCAN": 0.23, "HISS": 0.21, "r²SCAN": 0.0}, "emitted_light_eV": {"HSE06": 0.74, "DD-r²SCAN": 1.2, "HISS": 1.15}, "its_width_at_0_K_eV": {"HSE06": 0.4, "DD-r²SCAN": 0.44, "HISS": 0.49}, "doubts_on_the_cross_section": "An attractive centre often captures much faster through its hydrogen-like states. A value over 2.1e-14 cm² passes what s-wave scattering allows at 300 K, so it only shows that the capture is very fast.", "direct_multiphonon_cross_section_at_300_K_cm²": {"HSE06": 3.7e-15, "DD-r²SCAN": 2.6e-17, "HISS": 3.8e-16, "r²SCAN": 1.5e-13}, "its_range_among_the_hybrids_in_decades": 2.2, "in_HSE06": {"coupling_eV_per_u½Å": 0.0083, "coupling_taken_at": "Zn_Ga–v_Ga(-1)", "Sommerfeld_factor_at_300_K": 35.0, "coefficient_at_300_K_cm³_per_s": 3e-08, "cross_section_cm²": {"150 K": 1.9e-15, "450 K": 6.5e-15}, "its_activation_energy_near_300_K_eV": 0.04}}, "agreement_between_methods": {"the_level_lies": {"in the gap's upper half": "HSE06, DD-r²SCAN, HISS and r²SCAN"}, "the_lower_barrier_on_the_curves_is": {"neither, within 0.05 eV or both too high": "HSE06", "the electron's": "DD-r²SCAN and HISS", "the hole's": "r²SCAN"}, "the_electron's_capture_is": {"not inverted": "HSE06, DD-r²SCAN, HISS and r²SCAN"}, "the_hole's_capture_is": {"inverted": "HSE06, DD-r²SCAN, HISS and r²SCAN"}, "range_of_λ_among_the_hybrids_as_percent_of_its_mean": 8}, "atoms_in_HSE06": {"orbital_that_takes_the_carrier": "By Löwdin's projections at x = 0.5 and one k-point, which can make like atoms differ, it has 42% on O2 (mostly p) and 41% on O1 (mostly p), and 0% on the half of the atoms that is furthest from the defect.", "bonds_and_near_distances_that_change_most_Å_from_-1_to_-2": ["O1–Zn2 3.042 → 2.293", "O1–O6 3.441 → 3.902", "O8–O2 3.465 → 3.192", "O2–O7 3.386 → 3.181", "O1–O2 1.310 → 1.494", "Zn5–O11 2.017 → 2.151", "O10–Zn4 2.012 → 2.142", "O1–Zn1 2.046 → 1.921", "Zn2–O9 2.002 → 2.112"], "columns": "atom | place at x = 0, in Å from the defect's middle | move to x = 1, in Å | moments at x = 0 and 1, in μB | Bader charges likewise", "nearest_atoms": ["Zn1 | -1.25 -0.77 1.19 | 0.05 0.07 0.02 | 0.03 0.00 | 1.33 1.33", "O1 | -0.12 0.00 -0.33 | 0.32 0.11 0.50 | 0.49 0.00 | -0.35 -0.73", "O2 | -0.80 -0.47 -1.34 | 0.31 0.17 0.26 | 0.40 0.00 | -0.45 -0.69", "O3 | -0.96 -0.57 3.04 | -0.05 -0.02 0.07 | 0.00 0.00 | -1.32 -1.32", "O4 | -0.94 -2.59 0.61 | 0.01 0.01 0.03 | 0.00 0.00 | -1.32 -1.32", "O5 | -2.65 0.46 0.61 | -0.03 0.02 0.05 | 0.02 0.00 | -1.31 -1.32", "O6 | 0.73 0.41 -3.64 | 0.03 0.01 -0.04 | 0.01 0.00 | -1.26 -1.26", "Zn2 | 2.57 -0.69 0.92 | -0.28 0.08 -0.13 | 0.00 0.00 | 1.33 1.36", "Zn3 | 0.70 2.59 0.91 | -0.07 -0.26 -0.08 | 0.00 0.00 | 1.34 1.36", "O7 | 2.56 -0.74 -1.03 | 0.09 -0.06 -0.09 | 0.01 0.00 | -1.29 -1.30", "O8 | 0.65 2.65 -1.03 | -0.03 0.03 -0.06 | 0.00 0.00 | -1.29 -1.30", "Zn4 | -2.68 0.50 -1.56 | 0.26 -0.05 0.12 | 0.02 0.00 | 1.37 1.35", "Zn5 | -0.92 -2.57 -1.54 | 0.10 0.22 0.08 | 0.01 0.00 | 1.36 1.35", "O9 | 4.18 0.50 0.88 | -0.08 -0.01 -0.03 | 0.00 0.00 | -1.35 -1.35", "O10 | -4.34 -0.62 -1.37 | 0.06 0.02 0.02 | 0.00 0.00 | -1.34 -1.35", "O11 | -2.71 -3.50 -1.42 | 0.05 0.04 0.01 | 0.00 0.00 | -1.35 -1.35"]}, "curves_in_HSE06": {"columns": "x | Q in u½Å | the cell's energy in eV above its own minimum, of Zn_Ga–v_Ga(-1) | of Zn_Ga–v_Ga(-2). Brackets mark a point that the curve leaves out, as one charge's electrons are changing their state there or before it, and a dash one that wasn't obtained.", "points": ["-1.18 | -7.43 | 2.603 | –", "-0.88 | -5.53 | 1.408 | (4.182)", "-0.59 | -3.70 | 0.613 | (3.132)", "-0.30 | -1.89 | 0.154 | 2.216", "0.00 | 0.00 | 0.000 | 1.346", "0.17 | 1.05 | 0.044 | 0.945", "0.33 | 2.10 | 0.170 | 0.616", "0.50 | 3.16 | 0.367 | 0.356", "0.67 | 4.21 | 0.625 | 0.164", "0.83 | 5.26 | 0.929 | 0.043", "1.00 | 6.31 | 1.258 | 0.000", "1.30 | 8.24 | (1.773) | 0.177", "1.55 | 9.76 | – | 0.653", "1.76 | 11.12 | – | 1.451", "1.96 | 12.41 | – | 2.647"]}, "host_crystal": {"primitive_cell_Å": ["6.6346 0.0248 0.0275", "-1.6479 2.8543 0.0000", "1.6985 0.9806 8.6074"], "supercell_matrix": [[-2, -3, 1], [0, 3, -1], [-1, -3, -1]], "nearest_image_Å": 13.2, "means_over_directions_in_r²SCAN": {"optical_permittivity": 4.05, "static_permittivity": 11.9, "mean_longitudinal_optical_phonon_meV": 70}, "masses_of_one_band_and_valley_in_HSE06": {"electron": {"density_of_states": 0.25, "harmonic_mean": 0.25}, "hole": {"density_of_states": 2.1, "harmonic_mean": 1.7}}}, "notes_on_the_results": {"notes_with_values_in_HSE06_unless_they_name_another_method": ["Zn_Ga–v_Ga(-2) is never the lowest charge (a negative U), by at least 0.26 eV: -1 and -3 are equal at 2.00 eV from the valence band's edge.", "In the search for starts Zn_Ga–v_Ga(-2) had another spin within 0.1 eV, so its spin is undecided.", "In r²SCAN the search's lowest Zn_Ga–v_Ga(-2) had a net spin of 2 μB, but that method's values here are at HSE06's spin.", "In the search for starts this pair at -2 lay above its separated parts at every Fermi level, so there it isn't bound, and would last only while they can't move.", "In HSE06, DD-r²SCAN and r²SCAN an atom moves by over 0.6 Å, so one straight vibration describes the change only roughly."]}, "run_times": ["HSE06 relaxation and search for lower electronic states in our DFT code, 3 runs (167 atoms): 23 to 50 s each on one H100.", "HSE06 in our DFT code: both charges' relaxations, the points of both curves, and the searches for lower electronic states (167 atoms): 278 s on one H100.", "HSE06 relaxation of the perfect supercell, and band edges in the primitive cell, in our DFT code (168 atoms): 20 s on one H200.", "HSE06 electron–phonon couplings with the band edges in our DFT code (167 atoms): 186 s on one H100.", "DD-r²SCAN in our DFT code: both charges' relaxations, the points of both curves, and the searches for lower electronic states (167 atoms): 413 s on one H100.", "DD-r²SCAN relaxation of the perfect supercell, and band edges in the primitive cell, in our DFT code (168 atoms): 27 s on one H200.", "HISS in our DFT code: both charges' relaxations, the points of both curves, and the searches for lower electronic states (167 atoms): 385 s on one H100.", "HISS relaxation of the perfect supercell, and band edges in the primitive cell, in our DFT code (168 atoms): 41 s on one H200.", "r²SCAN in our DFT code: both charges' relaxations, the points of both curves, and the searches for lower electronic states (167 atoms): 1,416 s on 32 vCPUs (Intel Xeon 6975P-C).", "r²SCAN relaxation of the perfect supercell, and band edges in the primitive cell, in our DFT code (168 atoms): 18 s on 32 vCPUs (AMD EPYC)."]}